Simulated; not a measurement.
{"formula": "CaGa2As2O7", "space_group": "R32", "property": "Pockels effect", "method": {"name": "r²SCAN perturbation theory for χ⁽²⁾, the Raman tensors, the Born charges and the vibrations at Γ, in a clamped cell at 0 K and at low optical frequency", "program": "The DFT code, with our own scripts for combining those by Veithen, Gonze and Ghosez's formula", "known_error": "In our tests on ten bulk crystals with gaps over 1.5 eV in r²SCAN, a main entry was typically 16% from the measured one and 0.6 to 1.3 times it, but three or four times off against films of AlN and GaN, and other entries were rougher."}, "notes": ["r is in Voigt's notation, with x along a and z along c. Symmetry gives the entries that aren't listed, and all change sign in the inverted crystal.", "Each largest value is over all polarisations of the light and directions of the field. The field's sense, which isn't given, is the one that makes r positive, and its parts' signs follow that.", "A field E changes the refractive index n by −n³rE/2.", "The remaining notes are on the crystal's structure and ground state.", "The gap in r²SCAN is typically 20 to 30% too narrow, by our tests."], "values": {"largest_r_pm_per_V": 1.83, "largest_n3r_pm_per_V": 11.0, "largest_n3r_over_the_permittivity_along_the_field_pm_per_V": 0.97, "of_the_largest_r": {"light_polarised": "along a", "field": "along a", "electrons_part_pm_per_V": 0.87, "ions_part_pm_per_V": 0.95, "clamped_permittivity_along_the_field": 11.4, "vibrations_that_give_most": [{"frequency_cm-1": 173, "part_pm_per_V": 0.93, "kinetic_energy": "75% on Ca and 13% on O"}, {"frequency_cm-1": 82, "part_pm_per_V": 0.26, "kinetic_energy": "77% on O and 20% on As"}]}, "r_pm_per_V": {"r11": -1.83, "r41": 0.0}, "electrons_parts_pm_per_V": {"r11": -0.87, "r41": 0.0}, "ions_parts_pm_per_V": {"r11": -0.95, "r41": 0.0}, "refractive_indices_for_light_polarised": {"across c": 1.821, "along c": 1.706}}, "structure": {"cell": {"a": 5.174, "c": 23.58}, "sites": [["Ca", "3a", 0, 0, 0], ["Ga", "6c", 0, 0, 0.425], ["As", "6c", 0, 0, 0.2317], ["O", "3b", 0, 0, 0.5], ["O", "18f", 0.0264, 0.3103, 0.2704]], "relaxed_in": "r²SCAN", "starting_structure": "a calculated one from the Open Quantum Materials Database"}, "ground_state": {"method": "r²SCAN", "program": "dft", "energy_above_hull_meV_per_atom": 21, "magnetic_order": "none"}, "notes_on_the_results": {"notes": ["The electrons' response keeps r²SCAN's own gap, which is about 4.4 eV on its k-mesh, though a mesh can miss the band edges. The cell is clamped, as above its acoustic resonances, so the part that a piezoelectric strain adds is left out.", "The product n³r is largest for about the same light and field as r.", "The ratio of n³r to the clamped permittivity along the field is largest for about the same light and field as r."]}, "run_times": {"this_property": ["r²SCAN DFPT Raman tensors and χ⁽²⁾ with their ground state (12 atoms, 3×3×3 k-mesh, 4×4×4 k-mesh for the density and further k-points of its own for the field's response): 39 s on 16 vCPUs (AMD EPYC).", "r²SCAN DFPT Γ-point phonons, permittivity and Born charges with their ground state (12 atoms, 49 k-points, further k-points of its own for the field's response): 18 s on 16 vCPUs (AMD EPYC).", "Together these used 15 vCPU-minutes."]}}